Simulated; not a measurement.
{"formula": "CsC3N3Se3", "space_group": "C2/c", "property": "lattice thermal conductivity", "of": {"temperature_K": 300}, "method": {"name": "the phonons' Boltzmann equation by relaxation times, with three-phonon and isotope scattering, and wave-like tunnelling between branches, on forces from r²SCAN+rVV10", "program": "The DFT code and phono3py 4.13, with our own scripts for the force constants", "known_error": "In our tests near 300 K, some in PBEsol, crystals that were too anharmonic for this method or had imaginary modes came out at 0.3 to 4 times the measured value."}, "notes": ["The crystal is taken as perfectly ordered, and any mixing of its elements on one kind of site, as in a solid solution, would usually lower the conductivity, and greatly if their masses differ widely.", "An element's sites are numbered in the order in which the structure lists them.", "Wavevectors q are in the reciprocal axes of the conventional cell.", "The remaining notes are on the crystal's structure and ground state.", "The gap in r²SCAN+rVV10 is typically 20 to 30% too narrow, by our tests."], "caution": "Some of these results are doubtful; see the notes after them.", "values": {"conductivity_W_per_m_K": null}, "structure": {"cell": {"a": 7.797, "b": 22.32, "c": 5.199, "beta": 93.12}, "sites": [["Cs", "4e", 0, 0.2219, 0.25], ["C", "4e", 0, 0.639, 0.25], ["C", "8f", 0.2156, 0.1235, 0.8192], ["N", "4e", 0, 0.6911, 0.25], ["N", "8f", 0.2314, 0.1684, 0.7084], ["Se", "4e", 0, 0.5574, 0.25], ["Se", "8f", 0.1846, 0.0574, 0.0126]], "relaxed_in": "r²SCAN+rVV10", "starting_structure": "a calculated one from the Materials Project"}, "ground_state": {"method": "r²SCAN+rVV10", "program": "dft", "energy_above_hull_meV_per_atom": 400, "magnetic_order": "none"}, "notes_on_the_results": {"notes": ["The conductivity isn't settled, since the fitted force constants give imaginary phonons, among them a long sound wave of 3i cm⁻¹ at q = (1/12, 1/12, 0) (in the Brillouin zone of C2/c), moving the atoms mostly along b, with 52% of its kinetic energy on Se (36% on Se2 and 16% on Se1), 30% on Cs and 10% on N, which may be the fit's error or a real instability.", "With the imaginary modes simply left out, phono3py gives 0.43 W/(m K) at 300 K, as a mean over directions, with principal values from 0.29 to 0.55. That is by relaxation times and tunnelling, and without four-phonon scattering. It may be far off, and counts as no value. In our test in DFT, five real crystals with modes of up to 110i cm⁻¹ came out at 0.3 to 1.9 times their measured conductivities.", "In its harmonic spectrum, by frozen waves, a mode at Γ or on the zone's boundary is too soft, beside the calculation's noise, to be sure of its frequency or that it's real."]}, "run_times": {"this_property": ["Drawing of randomly displaced supercells: 1 s on 4 vCPUs (AMD EPYC).", "r²SCAN+rVV10 single point, 74 runs: from 8 s (60 atoms, 2×2×2 k-mesh) to 95 s (100 atoms, 12 k-points) on 16 vCPUs, summing to 25 min.", "r²SCAN DFPT permittivity and Born charges with their ground state (20 atoms, 36 k-points, further k-points of its own for the field's response): 53 s on 16 vCPUs (Intel Xeon).", "phono3py, harmonic phonons, after a fit of force constants to given forces (20 atoms, 378 q-points): 2.3 min on 16 vCPUs (AMD EPYC).", "phono3py, phonon Boltzmann transport by relaxation times with three-phonon scattering, after a fit of force constants to given forces (20 atoms, 378 q-points): 5.3 min on 16 vCPUs (AMD EPYC).", "Together these used 8.8 vCPU-hours."]}}